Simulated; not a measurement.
{"formula": "TlVO(SO4)2", "space_group": "P2_12_12_1", "property": "point defect", "of": {"defect": "Si on V's site"}, "method": {"name": "HSE06 supercell at one k-point, with the atoms held where r²SCAN left them after a search in PBEsol, and corrected for its size", "program": "VASP 6.6.1, with our DFT code for the band gap and the permittivities, and pydefect 0.10.1 for the correction"}, "notes": ["Charges from +3 to −1 were calculated, in a supercell of 104 atoms whose images lie 9.9 Å apart. There, at one mean-value k-point, away from Γ, VASP relaxed 15 defect structures with PBEsol, and then, with r²SCAN, the best at each charge that the defect held. A relaxation stops, often at its first step in the second functional, once it is predicted to gain under 4 meV more in the first or 8 meV in the second, and that gain is counted. One that runs out of steps may have up to 50 meV left. The size correction (after Kumagai and Oba) uses a static permittivity of 7.6 to 19.0 by axis.", "The remaining notes are on the crystal's structure and ground state.", "The gap in r²SCAN is typically 20 to 30% too narrow, by our tests."], "caution": "Some of these results are doubtful; see the notes after them.", "structure": {"cell": {"a": 4.945, "b": 8.846, "c": 16.95}, "sites": [["Tl", "4a", 0.2254, 0.0865, 0.4446], ["V", "4a", 0.2471, 0.1692, 0.1918], ["S", "4a", 0.2436, 0.3755, 0.9255], ["S", "4a", 0.2467, 0.7706, 0.1991], ["O", "4a", 0.0214, 0.1928, 0.2855], ["O", "4a", 0.026, 0.9156, 0.6116], ["O", "4a", 0.0463, 0.3327, 0.7383], ["O", "4a", 0.0533, 0.5866, 0.3601], ["O", "4a", 0.2079, 0.2327, 0.6151], ["O", "4a", 0.2138, 0.5176, 0.4889], ["O", "4a", 0.2437, 0.336, 0.163], ["O", "4a", 0.2409, 0.7821, 0.445], ["O", "4a", 0.2459, 0.0828, 0.7371]], "relaxed_in": "r²SCAN", "starting_structure": "a calculated one from the Materials Cloud three-dimensional crystals database, as copied in the data set Massive Atomic Diversity"}, "values": {"stable_charges": null, "transition_levels": null}, "ground_state": {"method": "r²SCAN", "program": "our DFT code", "energy_above_hull_meV_per_atom": 0, "magnetic_order": "none"}, "notes_on_the_results": {"notes": ["VASP then ran HSE06 on five of the defect's structures and on the perfect cell, with the atoms held. Those are the states that were stable in r²SCAN or might become so, and the hybrid hasn't tested any other charge. The valence-band top is the perfect cell's highest level, moved by r²SCAN's step from its k-point to the true top, and the gap of 2.7 eV is HSE06's by our DFT code. These values leave out spin–orbit coupling, which hardly changes the ground state's gap.", "Its levels in HSE06 aren't settled, since not every run finished soundly.", "Counting from the valence-band top, the study from r²SCAN's energies, in the same gap, has (+3/+1) at 0.80 eV; (+1/0) at 1.37 eV; (0/−1) at 1.61 eV.", "These further numbers aren't settled. By HSE06's own states, at +3, +1, 0 and −1, (+3/+1) lies 0.86 eV above the valence-band top, (+1/0) lies 1.07 eV below the conduction-band bottom and (0/−1) lies 1.06 eV below the conduction-band bottom."], "on_the_method": {"known_error": "Only two deep acceptors' levels were checked, which were 0.06 and 0.13 eV deeper than measured."}}, "run_times": {"this_property": ["Our DFT code, r²SCAN single point (52 atoms, 12 k-points): 31 s on 4 vCPUs (AMD EPYC).", "Our DFT code, r²SCAN single point (52 atoms, 60 k-points): 28 s on 16 vCPUs (AMD EPYC).", "Our DFT code, HSE06 single point with band energies (52 atoms, 18 k-points, bands at 2 k-points): 5.9 min on 32 vCPUs (AMD EPYC).", "Our DFT code, r²SCAN single point with band energies (52 atoms, 30 k-points, bands at 4 k-points): 21 s on 16 vCPUs (AMD EPYC).", "Our DFT code, r²SCAN DFPT Γ-point phonons, permittivity and Born charges with their ground state (52 atoms, 24 k-points, further k-points of its own for the field's response): 8.4 min on 16 vCPUs (AMD EPYC).", "Our DFT code, r²SCAN DFPT Γ-point phonons with their ground state (52 atoms, 80 k-points): 15 min on 16 vCPUs (AMD EPYC).", "pydefect, finite-size charge corrections, 19 runs: 2 to 4 s each on 4 vCPUs, summing to 55 s.", "Its runs, timed or not, include those on the perfect crystal, and the semilocal search for the defect's structures."]}}